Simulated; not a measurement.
{"formula": "La2TeO6", "space_group": "P2_12_12_1", "property": "orbital make-up of the electronic states", "method": {"name": "r²SCAN, with Löwdin's projections of the states", "program": "our DFT code", "known_error": "In our tests on 61 crystals, our DFT code and VASP agreed within 0.05 eV on a centre and 1 point on a share nine times in ten, but another choice of orbitals often changes a share by 10 to 60% of itself, and typically moves a centre by 0.1 eV, or by 0.3 for an early metal's d and 0.7 for a metal's p."}, "notes": ["Our DFT code projects the states on free atoms' orbitals, made orthogonal by Löwdin's method, and our own script averages over energy, so counts and shares are approximate.", "A shell's centre is the mean energy of the middle 80% of its filled states, over all its element's atoms, and its marks are the means around their 10% and 90% points. Its count includes its share of the bonds, so a formally empty shell has one too.", "What a shell has below the lowest energy that is counted, as in the 2s bands of N, O and F, is left out, so its count can be short.", "Energies are from the valence-band top, and states are counted down to −12 eV, or −17 for Te 5s. A shell may have gaps between its marks, so its centre is a mean and needn't be a level. Weight in a distant band can pull a mark far out, and the centre too.", "The shares of the highest filled and the lowest empty state are means over any states that are degenerate with them. Those within 0.3 eV can differ, since a flatter band nearby can outweigh that state.", "The rest of the states lies in shells that aren't named, such as most elements' outer s, or in no orbital, as between the atoms. Most metals' empty p shells aren't projected on, so their neighbours' counts and shares take in part of that weight.", "The d shell of La is wide enough to take in part of the neighbours' states, so its weight in the filled states can be too high.", "The f shell of La is empty in the free atom, so its count is mixed in from other states, and its weight in the filled states depends much on the projection.", "r²SCAN puts the empty f levels of La too low, so their share of the lowest empty states can be too high.", "These states are calculated without spin–orbit coupling, which would split Te 5p.", "The remaining notes are on the crystal's structure and ground state.", "The gap in r²SCAN is typically 20 to 30% too narrow, by our tests."], "caution": "The crystal's structure or ground state is in some doubt; see the notes after the results.", "values": {"filled_shells": {"La 5d": {"electrons_per_atom": 1.1, "centre_eV": -2.19, "lower_mark_eV": -4.8, "upper_mark_eV": -0.7}, "La 4f": {"electrons_per_atom": 0.2, "centre_eV": -1.28, "lower_mark_eV": -3.8, "upper_mark_eV": -0.3}, "Te 5s": {"electrons_per_atom": 0.7, "centre_eV": -8.46, "lower_mark_eV": -11.2, "upper_mark_eV": -8.3}, "Te 5p": {"electrons_per_atom": 1.2, "centre_eV": -4.66, "lower_mark_eV": -5.0, "upper_mark_eV": -4.1}, "O 2p": {"electrons_per_atom": 4.9, "centre_eV": -1.69, "lower_mark_eV": -4.5, "upper_mark_eV": -0.4}}, "shares_within_0.3_eV_of_the_valence_band_top_percent": {"O 2p": 93, "La 5d": 2, "La 4f": 2, "the rest": 2}, "shares_within_0.3_eV_of_the_conduction_band_bottom_percent": {"O 2p": 29, "Te 5s": 23, "La 4f": 12, "La 5d": 9, "the rest": 27}, "shares_of_the_highest_filled_state_percent": {"O 2p": 94, "La 4f": 2, "La 5d": 1, "the rest": 3}, "shares_of_the_lowest_empty_state_percent": {"O 2p": 26, "Te 5s": 21, "La 4f": 10, "La 5d": 6, "the rest": 37}}, "structure": {"cell": {"a": 5.527, "b": 9.481, "c": 10.396}, "sites": [["La", "4a", 0.0266, 0.1049, 0.4555], ["La", "4a", 0.0283, 0.2179, 0.8588], ["Te", "4a", 0.0407, 0.496, 0.3603], ["O", "4a", 0.0671, 0.8535, 0.0202], ["O", "4a", 0.1678, 0.9462, 0.2788], ["O", "4a", 0.176, 0.6341, 0.2472], ["O", "4a", 0.2018, 0.6371, 0.8252], ["O", "4a", 0.2157, 0.1115, 0.064], ["O", "4a", 0.2469, 0.5843, 0.491]], "relaxed_in": "r²SCAN", "starting_structure": "a calculated one from the Materials Project"}, "ground_state": {"method": "r²SCAN", "program": "our DFT code", "energy_above_hull_meV_per_atom": 0, "magnetic_order": "none"}, "notes_on_the_results": {"notes": ["The remaining notes are on the crystal's structure and ground state.", "Learned potentials relaxed some other structures of this formula and put them higher, and DFT didn't calculate them, so one may still be lower."]}, "run_times": {"this_property": ["Our DFT code, r²SCAN single point with density of states (36 atoms, 45 k-points, 360-point k-mesh for the density of states): 5.0 min on 16 vCPUs (Intel Xeon)."]}}